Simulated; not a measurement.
{"formula": "Sc2CoPdGa4", "space_group": "Amm2", "property": "orbital make-up of the electronic states", "method": {"name": "r²SCAN, with Löwdin's projections of the states", "program": "our DFT code", "known_error": "In our tests on 61 crystals, our DFT code and VASP agreed within 0.05 eV on a centre and 1 point on a share nine times in ten, but another choice of orbitals often changes a share by 10 to 60% of itself, and typically moves a centre by 0.1 eV, or by 0.3 for an early metal's d and 0.7 for a metal's p."}, "notes": ["Our DFT code projects the states on free atoms' orbitals, made orthogonal by Löwdin's method, and our own script averages over energy, so counts and shares are approximate.", "A shell's centre is the mean energy of the middle 80% of its filled states, over all its element's atoms, and its marks are the means around their 10% and 90% points. Its count includes its share of the bonds, so a formally empty shell has one too.", "Energies are from the Fermi level, and states are counted down to −12 eV, or −17 for Sc 3d, Ga 4s and Ga 4p. A shell may have gaps between its marks, so its centre is a mean and needn't be a level. Weight in a distant band can pull a mark far out, and the centre too.", "Densities of states are of both spins, and are converged to about 5%, except beside narrow peaks and in dips. Those at the Fermi level are averaged over about 0.1 eV, so beside a steep edge they take in its tail.", "The rest of the states lies in shells that aren't named, such as most elements' outer s, or in no orbital, as between the atoms. Most metals' empty p shells aren't projected on, so their neighbours' counts and shares take in part of that weight.", "The d shell of Sc is wide enough to take in part of the neighbours' states, so its weight in the filled states and at the Fermi level can be too high.", "The remaining notes are on the crystal's structure and ground state.", "r²SCAN puts the magnetic metals Cr, Fe and Co too low in energy beside many of their compounds, so one that has been made can seem unstable, most of all where that element is among its competing phases.", "r²SCAN can give a metal moments that are too large, or that the real one lacks, and can choose the wrong order."], "values": {"filled_shells": {"Sc 3d": {"electrons_per_atom": 1.8, "centre_eV": -1.95, "lower_mark_eV": -6.0, "upper_mark_eV": -0.3}, "Co 3d": {"electrons_per_atom": 7.9, "centre_eV": -1.64, "lower_mark_eV": -3.0, "upper_mark_eV": -0.5}, "Pd 4d": {"electrons_per_atom": 9.2, "centre_eV": -3.96, "lower_mark_eV": -5.4, "upper_mark_eV": -2.3}, "Ga 4s": {"electrons_per_atom": 1.1, "centre_eV": -6.82, "lower_mark_eV": -9.4, "upper_mark_eV": -2.3}, "Ga 4p": {"electrons_per_atom": 2.4, "centre_eV": -3.16, "lower_mark_eV": -7.4, "upper_mark_eV": -0.6}}, "states_at_the_fermi_level_per_eV_per_atom": 0.47, "mean_states_per_eV_per_atom_in_ranges_from_the_fermi_level": {"−1.5 to 0 eV": 0.75, "−0.3 to 0 eV": 0.53, "0 to 0.3 eV": 0.43, "0 to 1.5 eV": 0.44}, "shares_at_the_fermi_level_percent": {"Sc 3d": 38, "Ga 4p": 26, "Co 3d": 25, "Pd 4d": 3, "Ga 4s": 3, "the rest": 6}, "states_at_the_fermi_level_per_eV_per_atom_of_its_element": {"Sc 3d": 0.71, "Co 3d": 0.93, "Pd 4d": 0.13, "Ga 4s": 0.028, "Ga 4p": 0.24}}, "structure": {"cell": {"a": 6.432, "b": 4.151, "c": 9.664}, "sites": [["Sc", "2a", 0, 0, 0], ["Sc", "2b", 0.5, 0, 0.1596], ["Co", "2a", 0, 0, 0.2844], ["Pd", "2b", 0.5, 0, 0.8743], ["Ga", "4c", 0.1935, 0, 0.7094], ["Ga", "4c", 0.2919, 0, 0.4439]], "relaxed_in": "r²SCAN", "starting_structure": "a calculated one from the Open Quantum Materials Database"}, "ground_state": {"method": "r²SCAN", "program": "our DFT code", "energy_above_hull_meV_per_atom": 33, "magnetic_order": "antiferromagnetic"}, "notes_on_the_results": {"notes": ["Within 1.5 eV of the Fermi level the density of states, per eV and atom and averaged over about 0.1 eV, is highest (0.91) at −0.95 eV. Within 1.5 eV of the Fermi level it is lowest (0.23) at +0.75 eV."]}, "run_times": {"this_property": ["Our DFT code, r²SCAN single point with density of states (16 atoms, 288 k-points, 1,400-point k-mesh for the density of states, spin-polarised): 4.7 min on 16 vCPUs (AMD EPYC)."]}}